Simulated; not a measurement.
{"formula": "MgGa2SiAs4", "space_group": "I-42m", "property": "piezoelectric response", "method": {"name": "r²SCAN, from the Berry phases and stresses of strained cells, the Born charges and the vibrations at Γ, at 0 K", "program": "dft", "known_error": "In our tests of r²SCAN on three crystals like wurtzite, d₃₃ was 2 to 20% from the measured one, and a soft crystal's coefficients, or those whose electrons' and atoms' parts largely cancel, can be much further off."}, "notes": ["The coefficients are the independent ones of one domain, in Voigt's notation, with x along a and y in the plane of a and b. e is for a held strain, and d for a free crystal.", "The remaining notes are on the crystal's structure and ground state.", "The gap in r²SCAN is typically 20 to 30% too narrow, by our tests."], "caution": "Some of these results are doubtful; see the notes after them.", "structure": {"cell": {"a": 5.769, "c": 11.111}, "sites": [["Mg", "2a", 0, 0, 0], ["Ga", "4d", 0, 0.5, 0.25], ["Si", "2b", 0, 0, 0.5], ["As", "8i", 0.2341, 0.2341, 0.3751]], "relaxed_in": "r²SCAN", "starting_structure": "a calculated one from the Alexandria database"}, "values": {"largest_longitudinal_e_C_per_m2": 0.07, "largest_longitudinal_d_pC_per_N": 0.7, "largest_shear_d_pC_per_N": 1.2, "size_of_hydrostatic_d_pC_per_N": 0.0, "largest_longitudinal_g_mV_m_per_N": 6.0, "largest_thickness_coupling_k2_percent": 0.0, "largest_shear_thickness_coupling_k2_percent": 0.1, "largest_clamped_film_e31f_C_per_m2": 0.06, "largest_harvesting_figure_GPa": 0.0, "e_C_per_m2": {"e14": 0.06, "e36": 0.06}, "d_pC_per_N": {"d14": 1.1, "d36": 1.2}, "elastic_constants_GPa": {"C11": 108, "C12": 48.8, "C13": 52.1, "C33": 98.4, "C44": 51.9, "C66": 48.5}}, "ground_state": {"method": "r²SCAN", "program": "dft", "energy_above_hull_meV_per_atom": 14, "magnetic_order": "none"}, "notes_on_the_results": {"notes": ["The longitudinal e is largest in size along (x, y, z) = (0.58, 0.58, 0.58), at +0.07 C/m². Of that, +0.75 comes from the electrons with the atoms held, and −0.68 from the atoms' shifts.", "A plate's most nearly longitudinal thickness vibration has a coupling k² of under 0.1%, however the plate is cut. A shear thickness vibration's k² is up to 0.1%, with the normal along the lattice's [110]. Its motion is along (x, y, z) = (0.00, 0.00, 1.00), with an e of 0.06 C/m² in size and a stiffness at zero field of 51.9 GPa. The static permittivity along that normal is 12.5.", "In a film that its substrate holds in the plane, the transverse coefficient e₃₁,f, which is the charge on its faces for a stretch in the plane, is up to 0.06 C/m² in size, with the film's normal along a. With that normal, e₃₁,f is −0.06 C/m² for a stretch along (x, y, z) = (0.00, 0.71, −0.71), against +0.06 for one across that. Of the −0.06, −0.64 comes from the electrons with the atoms held, and +0.58 from the atoms' shifts. The harvesting figure e₃₁,f²/ε is under 0.1 GPa.", "In size, the largest longitudinal d is 0.7 pC/N, along (x, y, z) = (0.58, 0.58, 0.58). The largest voltage coefficient g of a plate with electrodes on its faces, which is d over the free crystal's permittivity, both along its normal, is 6.0 mV m/N, along (x, y, z) = (0.58, 0.58, 0.58). The largest shear coefficient of any cut is 1.2 pC/N in size, with the field along c, and the shear in the plane normal to the field. The crystal isn't polar, so an equal pressure on all sides gives no polarisation.", "No total e here reaches 0.1 C/m², and two programs' values can differ by 0.02 C/m², so e and the figures that follow from it are rough."]}, "run_times": {"this_property": ["r²SCAN DFPT Γ-point phonons, permittivity and Born charges with their ground state (8 atoms, 147 k-points, 8×8×8 k-mesh for the density and further k-points of its own for the field's response): 46 s on 16 vCPUs (AMD EPYC).", "r²SCAN single point with Berry-phase polarisation, 5 runs (8 atoms, 6×6×6 k-mesh): 33 to 57 s each on 4 vCPUs (AMD EPYC), summing to 3.8 min.", "Together these used 27 vCPU-minutes."]}}